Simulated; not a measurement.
{"formula": "LaCu3Pd4O12", "space_group": "Im-3", "property": "relaxed structure and formation energy", "method": {"name": "r²SCAN+U (U = 3 eV on Cu)", "program": "dft", "known_error": "On oxides, oxysalts and halides of mono- and divalent Cu in our tests, each left out of the fit of its elements' energies, it missed measured formation enthalpies by 0.02 eV per atom on average. Its competing phases and elements may have used any of our builds. Put on one zero, their energies agreed within 0.13 meV per atom in nine of ten, but about one magnetic run in fifty ended in another state."}, "notes": ["A learned potential took the relaxation's first steps, and DFT finished it. No distortion of lower symmetry was looked for, except any that an order of spins or orbitals brings, so the crystal may be unstable against one.", "The hull is built from a list of measured and predicted phases of these elements, in the same method. Most of those were relaxed by a learned potential and then loosely by DFT, which in a few left the potential's cell as it was.", "The energies of the metals with a U, and of O₂, F₂ and Cl₂, each have a shift that is fitted to measured formation enthalpies.", "The states at the Fermi level are averaged over about 0.1 eV.", "Our list of phases has no other structure of this formula, so none was compared.", "r²SCAN+U can choose the wrong magnetic order, or give one to a crystal that really has none."], "caution": "Some of these results are doubtful; see the notes after them.", "values": {"formation_energy_eV_per_atom": -1.076, "energy_above_hull_meV_per_atom": 0, "band_gap_eV": 0.0, "states_at_fermi_level_per_eV_per_atom": 0.24, "unenhanced_sommerfeld_coefficient_mJ_per_K2_per_mol_of_atoms": 0.56, "density_g_per_cm3": 7.34, "volume_Å3_per_atom": 10.71, "magnetic_order": "ferromagnetic", "kind_of_order_is_decided_in_this_method": false, "net_moment_μB_per_formula_unit": 3.19, "dimensions_of_bonding": 3, "is_polar": false, "nearest_neighbours_Å": {"Cu–O": 1.94, "Pd–O": 2.02, "La–O": 2.64}, "neighbours": {"La": "12 O at 2.64 Å [LaO₁₂ icosahedron]", "Cu": "4 O at 1.94 Å [CuO₄ square, angles 83 to 97°]", "Pd": "6 O at 2.02 Å [PdO₆ octahedron]", "O": "1 Cu at 1.94 Å, 2 Pd at 2.02 Å and 1 La at 2.64 Å"}, "shortest_distances_of_other_pairs_Å": {"La–Pd": 3.26, "Cu–Pd": 3.26, "La–Cu": 3.77, "Cu–Cu": 3.77, "Pd–Pd": 3.77}, "lowest_mixture_of_other_formulas": [{"formula": "CuPd3O6", "space_group": "Cmmm", "share_of_atoms": 0.5, "formation_energy_eV_per_atom": -0.661, "structure_is_from": "OQMD"}, {"formula": "La2Pd2O7", "space_group": "Fd-3m", "share_of_atoms": 0.275, "formation_energy_eV_per_atom": -2.114, "structure_is_from": "Alexandria"}, {"formula": "CuO", "space_group": "C2/c", "share_of_atoms": 0.2, "formation_energy_eV_per_atom": -0.813, "structure_is_from": "the Materials Project"}, {"formula": "O2", "share_of_atoms": 0.025}], "energy_above_that_mixture_meV_per_atom": -2}, "structure": {"cell": {"a": 7.539}, "sites": [["La", "2a", 0, 0, 0], ["Cu", "6b", 0, 0.5, 0.5], ["Pd", "8c", 0.25, 0.25, 0.25], ["O", "24g", 0, 0.1701, 0.3063]], "relaxed_in": "r²SCAN+U (U = 3 eV on Cu)", "before_relaxation": {"source": "a calculated one from the Alexandria database", "space_group": "Im-3", "cell": {"a": 7.642}, "sites": [["La", "2a", 0, 0, 0], ["Cu", "6b", 0, 0.5, 0.5], ["Pd", "8c", 0.25, 0.25, 0.25], ["O", "24g", 0, 0.1637, 0.3104]]}}, "notes_on_the_results": {"notes": ["Through its 12 O, La shares faces with 8 Pd, and edges with 6 Cu. Through its 4 O, Cu shares edges with 2 La, and corners with 8 Pd. Through its 6 O, Pd shares faces with 2 La, and corners with 6 Cu and 6 Pd (Pd–O–Pd 137°).", "The formation energy is relative to double hcp La, Cu's fitted energy, fcc Pd (ferromagnetic in r²SCAN, unlike the real metal; the moments lower that metal by about 10 meV per Pd atom) and O₂'s fitted energy.", "The relaxed crystal is itself among the listed phases, one from Alexandria.", "The magnetic order is undecided, since the lowest states are too close to rank with confidence.", "Occupations of the d shells' natural orbitals, out of 1 for each spin, with U = 3 eV on Cu: Cu, majority 1.00, 0.99 × 2, 0.98, 0.97 and minority 1.00, 0.99 × 2, 0.98, 0.38.", "The electrons with a U may settle in several states, and this is the lowest that a search found in this cell.", "The crystal comes out as a metal with its U, which suits insulators: a U favours moments, and an order of charges or orbitals that would open a gap can be missed."]}, "run_times": {"relaxation_and_ground_state": ["The learned potential PET-MAD, first guess at the structure, which DFT may not use (20 atoms): 14 s on 4 vCPUs (Intel Xeon).", "r²SCAN+U single point, 8 runs (20 atoms): from 5 s (3×3×3 k-mesh, spin-polarised, light settings) to 14 s (6×6×6 k-mesh, spin-polarised, light settings) on 4 vCPUs (AMD EPYC), summing to 72 s.", "r²SCAN+U single point, 9 runs (spin-polarised): from 8 s (20 atoms, 5×5×5 k-mesh, light settings) to 44 s (40 atoms, 108 k-points, light settings) on 16 vCPUs (AMD EPYC), summing to 3.4 min.", "r²SCAN+U search for the lowest filling of the orbitals, 2 runs (20 atoms, 3×3×3 k-mesh, spin-polarised, light settings): 8 to 16 s each on 4 vCPUs (AMD EPYC).", "r²SCAN+U relaxation (20 atoms, 6×6×6 k-mesh, spin-polarised, 6 steps): 15 s on 16 vCPUs (AMD EPYC).", "r²SCAN+U single point with band energies (20 atoms, 8×8×8 k-mesh, bands at 64 k-points, spin-polarised): 24 s on 16 vCPUs (AMD EPYC).", "Together these used 72 vCPU-minutes."]}}